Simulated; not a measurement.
{"formula": "Ag3BeF5", "space_group": "I4/mcm", "property": "electric field gradients and quadrupole couplings", "method": {"name": "r²SCAN", "program": "dft", "known_error": "In our tests on 74 crystals, 83 quadrupole couplings of various elements lay typically 10% from the measured ones, and within 25% four times in five, though small ones can be far off."}, "notes": ["The gradients are for atoms at rest. Vzz is the tensor's principal value of largest size. A coupling is the size of eQVzz/h, for the isotope's tabulated quadrupole moment Q (Stone, IAEA, INDC(NDS)-0833, 2021). A site's number counts its element's sites in the structure's order.", "The remaining notes are on the crystal's structure and ground state.", "r²SCAN puts Cu's and Ag's filled d levels too high, so such a compound's gap is typically 1 to 2 eV too narrow, and can close."], "structure": {"cell": {"a": 6.375, "c": 11.058}, "sites": [["Ag", "4a", 0, 0, 0.25], ["Ag", "8h", 0.1643, 0.6643, 0], ["Be", "4b", 0, 0.5, 0.25], ["F", "4c", 0, 0, 0], ["F", "16l", 0.1377, 0.6377, 0.3338]], "relaxed_in": "r²SCAN", "starting_structure": "a calculated one from the Alexandria database"}, "values": {"sites": {"Ag1": {"Vzz_1e21_V_per_m2": 1.7, "asymmetry": 0.0}, "Ag2": {"Vzz_1e21_V_per_m2": -6.03, "asymmetry": 0.31}, "Be": {"Vzz_1e21_V_per_m2": -0.056, "asymmetry": 0.0, "Vzz_axis": "along c", "isotope": "9Be", "quadrupole_coupling_size_MHz": 0.071, "highest_NQR_line_MHz": 0.036}, "F1": {"Vzz_1e21_V_per_m2": -4.12, "asymmetry": 0.0}, "F2": {"Vzz_1e21_V_per_m2": 4.56, "asymmetry": 0.31}}}, "ground_state": {"method": "r²SCAN", "program": "dft", "energy_above_hull_meV_per_atom": 2, "magnetic_order": "none"}, "run_times": {"this_property": ["r²SCAN single point with electric field gradients (18 atoms, 200 k-points): 17 s on 4 vCPUs (Intel Xeon)."]}}